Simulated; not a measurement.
{"property": "XPS core-level shifts at a defect", "host": "Hf₀.₅Zr₀.₅O₂ in hafnia's polar orthorhombic form, with Hf and Zr in alternate (001) planes", "formula": "HfZrO4", "space_group": "Pc", "defect": "Al on a site of Hf", "symbol": "Al_Hf(-1)", "charge": -1, "series": ["Core-level shifts of the host's atoms around a guest on a site of Hf in Hf₀.₅Zr₀.₅O₂ in hafnia's polar orthorhombic form, with Hf and Zr in alternate (001) planes"], "method": "Every value is calculated by DFT, and not measured, in the plane-wave PAW program VASP 6.6.1. The cell has 144 sites, on a lattice from r²SCAN in our DFT code, with one mean-value k-point, a cutoff of 410 eV and the PAW files Al_GW, Hf_sv_GW, O and Zr_sv. The start is the lowest state of this charge in an earlier search of many sites, shapes and spins, in r²SCAN and HSE06. Its relaxation is in the meta-GGA r²SCAN, as a closed shell. That state's bonds, charges and core levels are used to choose at most three atoms, within 5.5 Å of the defect. On that structure, r²SCAN, the screened hybrid HSE06 and the GGA PBEsol give each one's binding energy as the difference of two total energies (ΔSCF), without and with a whole core hole. Its electron leaves the cell, the valence electrons relax, and the atoms and the other core electrons are held. The hole has no spin, and there is no spin–orbit coupling. Such an energy holds a constant of the PAW file, so only its shift is given, from a reference in the same supercell. Our own code aligns each cell with the perfect one by its far atoms' core levels, and takes out the potential of a charged defect's images, as Kumagai and Oba's point charges (Phys. Rev. B 89, 195205) in the crystal's calculated static permittivity. Bader charges are from critic2, with the smooth valence density summed in the whole density's basins, so they can differ from all-electron ones. The warm-ups start from neutral atoms' density, which in a charged cell draws a harmless warning from VASP's mixer (BRMIX).", "definitions": "A positive shift is to a higher binding energy. It's that between two peaks of one sample, with one Fermi level, in the limit of few defects. A defect that moves the Fermi level also moves all the peaks together, which isn't counted. A charged defect's own potential is counted, with no screening by free carriers or by a nearby defect of the other sign. The initial-state part is from the Kohn–Sham core level in the ground state, and the screening part is the rest, which is negative where the electrons screen the hole better than at the reference. The final state is the one that an SCF with a closed shell reached, and there are no satellites, widths or intensities. Few atoms lie beside a dilute defect, so a shift doesn't show that its peak could be seen. A small v is a vacancy.", "lab_check": "This method missed its lab check, whose mark was a mean miss of 25%. On 36 shifts of a host's atom with one or two known bonds changed, r²SCAN's mean miss was 0.63 eV, or 56% of the measured shifts' mean size (59% in HSE06 and 52% in PBEsol). Of the 34 that were measured at 0.3 eV or more, it gave 33 the right sign and 1 almost no shift, but it gave the smaller shift of Si–H in silicon the wrong sign. All are lines of O, C, Si, Ge or As, so no metal's line was checked, and none was measured at a lone defect in a bulk crystal. They are of the same bond at a surface, at an interface or in a film, where its strain, screening and charge differ. Our shift was too large in 13 of the 14 where our defect was charged (mostly O–H), and too small in 15 of the 22 where it was neutral. On 6 shifts between two forms of a guest, mostly in heavily doped or implanted samples, r²SCAN's mean miss was 2.55 eV (89%), with every sign right. Most of that miss is from two shifts in SiO₂ between forms of opposite charge, which it made about 2.5 times too large.", "known_error": "In our tests in r²SCAN, a cell about twice as large moved 35 shifts at 16 charged defects by a mean 0.02 eV (1.5% of their mean size) and at most 0.08, and 12 shifts at 6 neutral ones by a mean 0.04 eV (6%) and at most 0.15, at a deep defect in silicon. A cutoff of 600 eV with harder PAW files for the light elements moved 20 shifts by a mean 0.01 eV (0.7%). Like atoms' core levels in the perfect cells differ by up to 0.04 eV, and mostly by under 0.01, so a shift of under 0.1 eV means little. Searching 61 defects again, with three times the random moves, found a lower state at 7 of their 183 stable charges (4%).", "notes": ["Al's own line isn't given, as this defect is the reference for Al's other forms in this crystal.", "In our tests on a few gas molecules, this PAW file for Hf, with its frozen core, made Hf 4f shifts from the HfO₂ molecule's line about 0.3 eV (19%) larger than all-electron ΔSCF's in PySCF."], "lines": [{"line": "O 1s", "atom": "O6", "which": "the O whose bonds the defect changes most, or one of several such, which is on or near a site of its own, 2.0 Å from the nearest part of the defect", "neighbours_in_r²SCAN": "1 Al at 2.04 Å, 2 Zr at 2.10 to 2.26 Å and 1 Hf at 2.33 Å", "Bader_charge_in_r²SCAN_e": -1.42, "against": "the line of O on the same kind of site in the perfect crystal", "shift_eV": {"r²SCAN": -0.49, "HSE06": -0.53, "PBEsol": -0.48}, "shift_from_the_mean_line_of_all_its_sites_eV": {"r²SCAN": -0.26, "HSE06": -0.28, "PBEsol": -0.25}, "agreement_between_methods": "The three methods agree on the sign. They span 0.05 eV, or 10% of their mean size.", "parts_in_r²SCAN_eV": {"initial_state": -0.47, "screening": -0.02}, "alignment_and_images_included_in_r²SCAN_eV": -0.22, "reference_sites_in_r²SCAN": [{"share": 0.25, "neighbours": "2 Hf at 2.12 to 2.24 Å and 2 Zr at 2.15 to 2.26 Å", "Bader_charge_e": -1.34, "shift_from_the_mean_eV": 0.21}, {"is_this_atom's": true, "share": 0.25, "neighbours": "2 Hf at 2.13 to 2.25 Å and 2 Zr at 2.13 to 2.26 Å", "Bader_charge_e": -1.34, "shift_from_the_mean_eV": 0.23}, {"share": 0.25, "neighbours": "2 Hf at 2.04 to 2.13 Å and 1 Zr at 2.17 Å", "Bader_charge_e": -1.32, "shift_from_the_mean_eV": -0.22}, {"share": 0.25, "neighbours": "2 Zr at 2.04 to 2.16 Å and 1 Hf at 2.13 Å", "Bader_charge_e": -1.32, "shift_from_the_mean_eV": -0.22}]}, {"line": "O 1s", "atom": "O8", "which": "of the O at and around the defect, the one with the largest initial-state shift, which is on or near a site of its own, 2.8 Å from the nearest part of the defect", "neighbours_in_r²SCAN": "1 Hf at 2.01 Å and 2 Zr at 2.02 to 2.13 Å", "Bader_charge_in_r²SCAN_e": -1.28, "against": "the line of O on the same kind of site in the perfect crystal", "shift_eV": {"r²SCAN": -0.67, "HSE06": -0.72, "PBEsol": -0.63}, "shift_from_the_mean_line_of_all_its_sites_eV": {"r²SCAN": -0.45, "HSE06": -0.47, "PBEsol": -0.4}, "agreement_between_methods": "The three methods agree on the sign. They span 0.09 eV, or 13% of their mean size.", "parts_in_r²SCAN_eV": {"initial_state": -0.69, "screening": 0.02}, "alignment_and_images_included_in_r²SCAN_eV": -0.21, "reference_sites_in_r²SCAN": [{"share": 0.25, "neighbours": "2 Hf at 2.12 to 2.24 Å and 2 Zr at 2.15 to 2.26 Å", "Bader_charge_e": -1.34, "shift_from_the_mean_eV": 0.21}, {"is_this_atom's": true, "share": 0.25, "neighbours": "2 Hf at 2.13 to 2.25 Å and 2 Zr at 2.13 to 2.26 Å", "Bader_charge_e": -1.34, "shift_from_the_mean_eV": 0.23}, {"share": 0.25, "neighbours": "2 Hf at 2.04 to 2.13 Å and 1 Zr at 2.17 Å", "Bader_charge_e": -1.32, "shift_from_the_mean_eV": -0.22}, {"share": 0.25, "neighbours": "2 Zr at 2.04 to 2.16 Å and 1 Hf at 2.13 Å", "Bader_charge_e": -1.32, "shift_from_the_mean_eV": -0.22}]}, {"line": "Hf 4f", "atom": "Hf17", "which": "of the Hf at and around the defect, the one with the largest initial-state shift, which is on or near a site of its own, 3.7 Å from the nearest part of the defect", "neighbours_in_r²SCAN": "7 O at 2.01 to 2.29 Å", "Bader_charge_in_r²SCAN_e": 2.65, "against": "the line of Hf in the perfect crystal", "shift_eV": {"r²SCAN": -0.38, "HSE06": -0.4, "PBEsol": -0.36}, "agreement_between_methods": "The three methods agree on the sign. They span 0.04 eV, or 11% of their mean size.", "parts_in_r²SCAN_eV": {"initial_state": -0.39, "screening": 0.01}, "alignment_and_images_included_in_r²SCAN_eV": -0.21, "reference_sites_in_r²SCAN": [{"neighbours": "7 O at 2.04 to 2.25 Å", "Bader_charge_e": 2.66}]}], "structure_in_r²SCAN": {"shape": "One Al lies on a 7-fold site of Hf, with 6 O at 1.89 to 2.12 Å.", "largest_force_eV_per_Å": 0.03, "triplet_above_the_closed_shell_at_this_structure_and_k_point_eV": 4.57, "nearest_and_most_shifted_atoms": {"columns": "atom, x, y and z (Å from the defect's middle), Bader charge (e), and initial-state shift (eV; Hf 4f, O 1s and Zr 3d) from its own site in the perfect crystal, or for one of the defect's own atoms from its reference", "rows": ["Al1 0.000 0.000 0.000 +2.52 –", "O2 0.368 -0.890 1.628 -1.41 -0.32", "O3 -1.033 -1.389 -0.824 -1.43 -0.36", "O4 1.540 -0.906 -0.822 -1.39 -0.31", "O5 -1.443 1.041 0.955 -1.41 -0.39", "O6 0.741 1.360 -1.333 -1.42 -0.47", "O7 1.117 1.424 1.114 -1.38 -0.29", "O8 -1.938 1.306 -1.566 -1.28 -0.69", "Zr9 2.156 0.099 2.386 +2.66 -0.20", "O10 -2.284 -1.600 1.702 -1.31 -0.09", "Zr11 2.091 0.103 -2.633 +2.67 -0.14", "Zr12 -0.479 2.414 2.304 +2.66 -0.16", "Hf13 2.428 2.454 -0.145 +2.65 -0.10", "Zr14 -0.472 -2.555 2.396 +2.66 -0.19", "Hf15 2.468 -2.573 -0.156 +2.65 -0.18", "O16 0.367 -0.874 -3.465 -1.32 -0.12", "Hf17 -2.803 2.464 -0.168 +2.65 -0.39", "Zr18 -3.137 0.137 -2.690 +2.66 -0.35"]}, "primitive_cell_Å": ["0.0000 5.0511 0.0000", "-0.0077 0.0000 5.0781", "5.2654 0.0000 -0.0080"], "supercell_matrix": [[-2, 1, -1], [1, -2, -1], [-1, -2, 1]], "nearest_image_Å": 12.5}, "run_times": ["r²SCAN relaxation in VASP, with core levels and a triplet's single point (144 atoms): 996 s on 16 vCPUs (AMD EPYC).", "r²SCAN relaxation of the perfect cell in VASP, with core levels (144 atoms): 748 s on 16 vCPUs (AMD EPYC).", "r²SCAN single point in VASP, and its Bader charges in critic2, 2 runs (144 atoms): 243 to 247 s each on 16 vCPUs (AMD EPYC, Intel Xeon).", "r²SCAN single points without a core hole and with each, in VASP, from a semilocal warm-up, 3 runs (144 atoms): 438 to 1,071 s each on 16 vCPUs (AMD EPYC).", "HSE06 single point without a core hole, in VASP, from a semilocal warm-up, 2 runs (144 atoms): 1,276 to 1,790 s each on 16 vCPUs (AMD EPYC).", "HSE06 single point with a core hole, in VASP, from a semilocal warm-up, 8 runs (144 atoms): 953 to 1,464 s each on 16 vCPUs (AMD EPYC, Intel Xeon).", "PBEsol single points without a core hole and with each, in VASP, from a semilocal warm-up, 3 runs (144 atoms): 208 to 459 s each on 16 vCPUs (AMD EPYC).", "PBEsol single point without a core hole, in VASP, from a semilocal warm-up (144 atoms): 122 s on 16 vCPUs (AMD EPYC)."]}